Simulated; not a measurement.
{"formula": "BaInN", "space_group": "C2/m", "property": "orbital make-up of the electronic states", "method": {"name": "r²SCAN+rVV10, with Löwdin's projections of the states", "program": "our DFT code", "known_error": "In our tests on 61 crystals, our DFT code and VASP agreed within 0.05 eV on a centre and 1 point on a share nine times in ten, but another choice of orbitals often changes a share by 10 to 60% of itself, and typically moves a centre by 0.1 eV, or by 0.3 for an early metal's d and 0.7 for a metal's p."}, "notes": ["Our DFT code projects the states on free atoms' orbitals, made orthogonal by Löwdin's method, and our own script averages over energy, so counts and shares are approximate.", "A shell's centre is the mean energy of the middle 80% of its filled states, over all its element's atoms, and its marks are the means around their 10% and 90% points. Its count includes its share of the bonds, so a formally empty shell has one too.", "What a shell has below the lowest energy that is counted, as in the 2s bands of N, O and F, is left out, so its count can be short.", "Energies are from the Fermi level, and states are counted down to −12 eV, or −17 for Ba 5p and In 5s. A shell may have gaps between its marks, so its centre is a mean and needn't be a level. Weight in a distant band can pull a mark far out, and the centre too.", "Densities of states are of both spins, and are converged to about 5%, except beside narrow peaks and in dips. Those at the Fermi level are averaged over about 0.1 eV, so beside a steep edge they take in its tail.", "The rest of the states lies in shells that aren't named, such as most elements' outer s, or in no orbital, as between the atoms. Most metals' empty p shells aren't projected on, so their neighbours' counts and shares take in part of that weight.", "The empty d shell of Ba is projected on for the shares, and not for the counts.", "The d shell of Ba is wide enough to take in part of the neighbours' states, so its weight at the Fermi level can be too high.", "These states are calculated without spin–orbit coupling, which would split Ba 5p and In 5p."], "caution": "The crystal's structure or ground state is in some doubt; see the notes after the results.", "values": {"filled_shells": {"Ba 5p": {"electrons_per_atom": 6.0, "centre_eV": -13.99, "lower_mark_eV": -14.4, "upper_mark_eV": -13.0}, "In 5s": {"electrons_per_atom": 1.1, "centre_eV": -5.84, "lower_mark_eV": -7.8, "upper_mark_eV": -2.8}, "In 5p": {"electrons_per_atom": 2.5, "centre_eV": -1.86, "lower_mark_eV": -5.6, "upper_mark_eV": -0.5}, "N 2p": {"electrons_per_atom": 3.6, "centre_eV": -6.03, "lower_mark_eV": -8.5, "upper_mark_eV": -0.8}}, "states_at_the_fermi_level_per_eV_per_atom": 0.26, "mean_states_per_eV_per_atom_in_ranges_from_the_fermi_level": {"−1.5 to 0 eV": 0.59, "−0.3 to 0 eV": 0.22, "0 to 0.3 eV": 0.39, "0 to 1.5 eV": 0.43}, "shares_at_the_fermi_level_percent": {"Ba 5d": 33, "In 5p": 33, "N 2p": 28, "In 5s": 1, "the rest": 5}, "states_at_the_fermi_level_per_eV_per_atom_of_its_element": {"Ba 5d": 0.26, "In 5s": 0.01, "In 5p": 0.25, "N 2p": 0.21}}, "structure": {"cell": {"a": 8.348, "b": 4.661, "c": 8.528, "beta": 106.39}, "sites": [["Ba", "4i", 0.0906, 0, 0.3167], ["In", "4i", 0.3316, 0, 0.9843], ["N", "4i", 0.4243, 0, 0.4694]], "relaxed_in": "r²SCAN+rVV10", "starting_structure": "a calculated one from the Alexandria database"}, "ground_state": {"method": "r²SCAN+rVV10", "program": "our DFT code", "energy_above_hull_meV_per_atom": 82, "magnetic_order": "antiferromagnetic"}, "notes_on_the_results": {"notes": ["Within 1.5 eV of the Fermi level the density of states, per eV and atom and averaged over about 0.1 eV, is highest (0.86) at −0.90 eV. It stays above half of that from −1.48 to −0.43 eV. Within 1.5 eV of the Fermi level it is lowest (0.22) at −0.15 eV.", "The remaining notes are on the crystal's structure and ground state.", "Only some starts reach its moments, and DFT often gives such a metal moments that the real one lacks, so this one's may not be real."]}, "run_times": {"this_property": ["Our DFT code, r²SCAN+rVV10 single point with density of states, 2 runs (12 atoms, 320 k-points, 1,800-point k-mesh for the density of states, spin-polarised): 72 s to 1.9 min each on 16 vCPUs (AMD EPYC).", "Of these, the runs added for the analysis of the shells (methods run: r²SCAN+rVV10) used 30 vCPU-minutes.", "Of these, the runs added for the analysis of the Fermi level (methods run: r²SCAN+rVV10) used 19 vCPU-minutes.", "A calculation may also rest on runs that weren't added for it."]}}